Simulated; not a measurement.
{"material": "Cr(110) on MoC(10−10) (tungsten carbide structure)", "family": "metal films on conducting carbides and nitrides", "design": {"metal": "Cr(110)", "substrate": "MoC(10-10)"}, "interface": "Cr(110) on MoC(10−10) (tungsten carbide structure)", "metal_structure": "bcc", "model": "A clean film on a clean face, at 0 K. It is strained to a common cell with at least six of its atoms to a layer, and never to a smaller one or a multiple of that, even where the two lattices match, so it usually meets the face at many different sites. The work of adhesion is the work to part them, or twice the metal's surface energy if that is less. The contact angle follows from it by the Young–Dupré equation.", "method": "r²SCAN+rVV10 with PAW at 450 eV, in our DFT code. The learned potential PET-MAD searched for the face's reconstruction and the film's placing, and DFT relaxed the lowest that it found, with the ceramic's lower half held and the film's outer layers rigid. There is no dipole correction. Each material's crystal and surface energy, and an insulator's band edges, were calculated once beforehand, and aren't among this design's timed runs.", "check_against_measurements": {"summary": "The work of adhesion was compared with published wetting, mostly read at second hand (Samsonov 1980, Xiao 1996, Nicholas 1998, Frage 2002, and others). Nearly all is of liquid drops, whose works were divided by 0.78, the median ratio of the liquids' measured tensions to the calculated surface energies. Only six pairs on these crystals were scored, too few for a verdict. Changes between Ag, Cu, Co and Ni on TiN were 0.89 J/m² off, against 1.68 for predicting none. The one change of substrate was 2.7 J/m² off, against a single doubtful angle for Co on ZrN, so the least change is supported only for a change of metal. On TiN and TiC, Ag, Cu, Co and Sn came out 0.5 to 1.2 J/m² too high. Pairs that reacted in the laboratory or were disputed were left out, though some are allowed here, such as Co on TiC. The angle was not scored, and the height is unchecked. Those six are all on the rock salt structure. Two that were found later, Cu on Mo₂C and Ag on Ti₂SnC, were missed by 0.1 and 0.2 J/m². The second was calculated to wet fully, so its value is just twice silver's surface energy. The other structures are unchecked, as are films of Sb, Bi and compounds.", "properties": {"work of adhesion": {"bar": "missed, with an error in a change of 1.30 J/m² where at most 0.45 was allowed, on 4 independent changes where 8 were needed", "least_change_taken_as_resolved": "1.5 J/m²"}}}, "warnings": ["This method makes chromium far too magnetic, with 2.4 to 2.8 μB inside test films and a lattice constant of 2.945 Å in our DFT code, and 2.7 μB and 2.950 Å for the crystal in VASP, against a measured 0.62 μB and 2.884 Å (as quoted by Harris-Lee et al. 2021, arXiv:2103.02532). Held nonmagnetic, in cells of other strains, its surface energy was a quarter higher, and its work to part about 0.1 J/m² higher on three oxides and 1.0 higher on one nitride. So its values needn't be real chromium's.", "The pair was screened for reactions by a potential with no spin, which can miss this metal's."], "work_of_adhesion_J_per_m2": 5.4, "work_to_part_J_per_m2": 5.4, "work_to_part_before_sides_relax_J_per_m2": 6.24, "work_to_part_by_PET_MAD_J_per_m2": 5.9, "given_back_as_sides_relax_J_per_m2": {"film": 0.13, "ceramic": 0.71}, "contact_angle_degrees": 44, "metal_surface_energy_J_per_m2": 3.13, "ceramic_surface_energy_mean_of_both_faces_J_per_m2": 3.73, "first_layer_above_highest_ceramic_atom_angstrom": 1.56, "first_layer_to_nearest_ceramic_atom": {"Cr–Mo": {"least_angstrom": 2.63, "mean_angstrom": 2.79, "film_atoms": 12, "film_atoms_near_the_least": 11, "near_means_within_angstrom": 0.35}, "Cr–C": {"least_angstrom": 1.89, "mean_angstrom": 2.06, "film_atoms": 12, "film_atoms_near_the_least": 10, "near_means_within_angstrom": 0.35}}, "in_the_top_angstrom_of_a_cell_of_the_bare_face": "1 C and 1 Mo", "area_angstrom2": 73.6, "film_principal_strains": [0.0138, -0.0133], "angle_as_laid_between_film_shortest_in_plane_bond_and_face_shortest_repeat_degrees": 34.5, "k_mesh": [3, 3, 1], "crystals": ["MoC is indexed in P-6m2, with a = 2.906 Å, c = 2.815 Å, as DFT relaxed it. It started from the Materials Project's entry mp-2305, which PET-MAD relaxed first."], "structure_relaxed_by_PET_MAD": {"cell_angstrom": [[-8.718, 0.0, 0.0], [2.906, -8.445, 0.0], [0.0, 0.0, 26.966]], "elements": ["Mo", "Mo", "Mo", "Mo", "Mo", "Mo", "Mo", "Mo", "Mo", "C", "C", "C", "C", "C", "C", "C", "C", "C", "Mo", "Mo", "Mo", "Mo", "Mo", "Mo", "Mo", "Mo", "Mo", "C", "C", "C", "C", "C", "C", "C", "C", "C", "Mo", "Mo", "Mo", "Mo", "Mo", "Mo", "Mo", "Mo", "Mo", "C", "C", "C", "C", "C", "C", "C", "C", "C", "Mo", "Mo", "Mo", "Mo", "Mo", "Mo", "Mo", "Mo", "Mo", "C", "C", "C", "C", "C", "C", "C", "C", "C", "Cr", "Cr", "Cr", "Cr", "Cr", "Cr", "Cr", "Cr", "Cr", "Cr", "Cr", "Cr", "Cr", "Cr", "Cr", "Cr", "Cr", "Cr", "Cr", "Cr", "Cr", "Cr", "Cr", "Cr", "Cr", "Cr", "Cr", "Cr", "Cr", "Cr", "Cr", "Cr", "Cr", "Cr", "Cr", "Cr", "Cr", "Cr", "Cr", "Cr", "Cr", "Cr", "Cr", "Cr", "Cr", "Cr", "Cr", "Cr"], "positions_angstrom": [[-1.448, -4.221, 5.885], [-4.354, -4.221, 5.885], [-7.26, -4.221, 5.885], [-1.448, -1.406, 5.885], [-4.354, -1.406, 5.885], [-7.26, -1.406, 5.885], [1.458, -7.036, 5.885], [-1.448, -7.036, 5.885], [-4.354, -7.036, 5.885], [-2.902, -2.814, 5.5], [-5.808, -2.814, 5.5], [0.004, -2.814, 5.5], [0.004, -8.444, 5.5], [-2.902, -8.444, 5.5], [-5.808, -8.444, 5.5], [0.004, -5.629, 5.5], [-2.902, -5.629, 5.5], [-5.808, -5.629, 5.5], [0.0, -5.63, 8.004], [-2.906, -5.63, 8.004], [-5.812, -5.63, 8.004], [0.0, -2.815, 8.004], [-2.906, -2.815, 8.004], [-5.812, -2.815, 8.004], [0.0, -0.0, 8.004], [-2.906, -0.0, 8.004], [-5.812, -0.0, 8.004], [-1.453, -4.222, 8.832], [-4.359, -4.222, 8.832], [1.453, -4.222, 8.832], [-1.453, -1.408, 8.832], [-4.359, -1.408, 8.832], [-7.265, -1.408, 8.832], [1.453, -7.037, 8.832], [-1.453, -7.037, 8.832], [-4.359, -7.037, 8.832], [-1.442, -5.624, 10.496], [-4.351, -5.623, 10.497], [1.459, -5.626, 10.493], [-1.451, -2.814, 10.526], [-4.36, -2.815, 10.522], [-7.269, -2.816, 10.526], [-1.459, -0.004, 10.495], [-4.368, -0.007, 10.498], [-7.276, -0.007, 10.496], [-2.899, -4.208, 11.365], [-5.803, -4.215, 11.366], [0.004, -4.217, 11.36], [-2.917, -1.422, 11.367], [-5.823, -1.429, 11.366], [-0.008, -1.42, 11.362], [-0.011, -7.042, 11.29], [-2.908, -7.043, 11.325], [-5.803, -7.044, 11.29], [0.021, -5.642, 12.992], [-2.853, -5.63, 13.007], [-5.791, -5.629, 12.996], [-0.002, -2.818, 13.087], [-2.922, -2.828, 13.084], [-5.8, -2.805, 13.083], [2.88, -8.431, 12.999], [-0.018, -8.448, 13.0], [-2.962, -8.451, 13.011], [-1.343, -4.328, 13.967], [-4.329, -4.26, 14.004], [-7.193, -4.228, 13.893], [-1.528, -1.415, 13.898], [-4.393, -1.378, 14.008], [-7.383, -1.314, 13.965], [1.449, -7.034, 13.561], [-1.505, -7.11, 13.801], [-4.306, -6.971, 13.803], [-6.17, -9.833, 15.5], [-10.884, -8.414, 15.484], [-5.44, -12.704, 15.501], [-10.171, -11.266, 15.505], [-4.333, -15.55, 15.406], [-9.448, -14.104, 15.482], [-8.646, -9.332, 15.503], [-4.701, -7.898, 15.47], [-7.746, -11.904, 15.6], [-3.87, -10.608, 15.601], [-6.966, -14.593, 15.457], [-2.978, -13.192, 15.5], [-8.224, -10.534, 17.464], [-4.293, -9.182, 17.451], [-7.334, -13.344, 17.45], [-3.401, -11.996, 17.46], [-9.18, -7.709, 17.416], [-2.447, -14.814, 17.418], [-6.757, -8.459, 17.417], [-8.717, -15.488, 17.442], [-5.809, -11.269, 17.475], [-10.63, -9.852, 17.476], [-4.869, -14.087, 17.399], [-9.71, -12.678, 17.475], [-6.299, -9.86, 19.383], [-11.142, -8.453, 19.383], [-5.33, -12.675, 19.383], [-10.174, -11.267, 19.383], [-4.362, -15.49, 19.383], [-9.205, -14.082, 19.383], [-8.721, -9.156, 19.383], [-4.846, -7.749, 19.383], [-7.752, -11.971, 19.383], [-3.877, -10.564, 19.383], [-6.783, -14.786, 19.383], [-2.909, -13.378, 19.383], [-8.236, -10.564, 21.465], [-4.362, -9.156, 21.465], [-7.268, -13.379, 21.465], [-3.393, -11.971, 21.465], [-9.205, -7.749, 21.465], [-2.424, -14.786, 21.465], [-6.783, -8.452, 21.466], [-8.721, -15.49, 21.466], [-5.815, -11.267, 21.466], [-10.658, -9.86, 21.466], [-4.846, -14.082, 21.466], [-9.689, -12.675, 21.466]]}, "structure_relaxed_by_DFT": {"cell_angstrom": [[-8.718, 0.0, 0.0], [2.906, -8.445, 0.0], [0.0, 0.0, 26.966]], "elements": ["Mo", "Mo", "Mo", "Mo", "Mo", "Mo", "Mo", "Mo", "Mo", "C", "C", "C", "C", "C", "C", "C", "C", "C", "Mo", "Mo", "Mo", "Mo", "Mo", "Mo", "Mo", "Mo", "Mo", "C", "C", "C", "C", "C", "C", "C", "C", "C", "Mo", "Mo", "Mo", "Mo", "Mo", "Mo", "Mo", "Mo", "Mo", "C", "C", "C", "C", "C", "C", "C", "C", "C", "Mo", "Mo", "Mo", "Mo", "Mo", "Mo", "Mo", "Mo", "Mo", "C", "C", "C", "C", "C", "C", "C", "C", "C", "Cr", "Cr", "Cr", "Cr", "Cr", "Cr", "Cr", "Cr", "Cr", "Cr", "Cr", "Cr", "Cr", "Cr", "Cr", "Cr", "Cr", "Cr", "Cr", "Cr", "Cr", "Cr", "Cr", "Cr", "Cr", "Cr", "Cr", "Cr", "Cr", "Cr", "Cr", "Cr", "Cr", "Cr", "Cr", "Cr", "Cr", "Cr", "Cr", "Cr", "Cr", "Cr", "Cr", "Cr", "Cr", "Cr", "Cr", "Cr"], "positions_angstrom": [[-1.448, -4.221, 5.885], [-4.354, -4.221, 5.885], [-7.26, -4.221, 5.885], [-1.448, -1.406, 5.885], [-4.354, -1.406, 5.885], [-7.26, -1.406, 5.885], [1.458, -7.036, 5.885], [-1.448, -7.036, 5.885], [-4.354, -7.036, 5.885], [-2.902, -2.814, 5.5], [-5.808, -2.814, 5.5], [0.004, -2.814, 5.5], [0.004, -8.444, 5.5], [-2.902, -8.444, 5.5], [-5.808, -8.444, 5.5], [0.004, -5.629, 5.5], [-2.902, -5.629, 5.5], [-5.808, -5.629, 5.5], [0.0, -5.63, 8.004], [-2.906, -5.63, 8.004], [-5.812, -5.63, 8.004], [0.0, -2.815, 8.004], [-2.906, -2.815, 8.004], [-5.812, -2.815, 8.004], [0.0, -0.0, 8.004], [-2.906, -0.0, 8.004], [-5.812, -0.0, 8.004], [-1.453, -4.222, 8.832], [-4.359, -4.222, 8.832], [1.453, -4.222, 8.832], [-1.453, -1.408, 8.832], [-4.359, -1.408, 8.832], [-7.265, -1.408, 8.832], [1.453, -7.037, 8.832], [-1.453, -7.037, 8.832], [-4.359, -7.037, 8.832], [-1.446, -5.627, 10.513], [-4.352, -5.627, 10.513], [1.461, -5.624, 10.512], [-1.452, -2.815, 10.538], [-4.359, -2.815, 10.537], [-7.267, -2.816, 10.538], [-1.462, -0.006, 10.511], [-4.366, -0.004, 10.513], [-7.272, -0.004, 10.512], [-2.903, -4.215, 11.377], [-5.801, -4.218, 11.376], [0.008, -4.212, 11.37], [-2.917, -1.413, 11.376], [-5.816, -1.416, 11.377], [-0.009, -1.418, 11.37], [-0.009, -7.035, 11.315], [-2.906, -7.038, 11.34], [-5.803, -7.04, 11.316], [0.029, -5.644, 12.997], [-2.86, -5.634, 13.012], [-5.798, -5.644, 13.004], [-0.001, -2.815, 13.085], [-2.919, -2.826, 13.074], [-5.8, -2.805, 13.073], [2.877, -8.431, 12.998], [-0.014, -8.432, 13.003], [-2.952, -8.442, 13.012], [-1.348, -4.312, 13.916], [-4.353, -4.249, 13.975], [-7.202, -4.229, 13.877], [-1.517, -1.401, 13.878], [-4.365, -1.38, 13.974], [-7.37, -1.323, 13.908], [1.453, -7.038, 13.597], [-1.49, -7.081, 13.774], [-4.321, -6.994, 13.776], [-6.185, -9.815, 15.54], [-10.966, -8.388, 15.548], [-5.439, -12.697, 15.54], [-10.172, -11.257, 15.501], [-4.362, -15.48, 15.491], [-9.38, -14.124, 15.545], [-8.634, -9.311, 15.522], [-4.751, -7.838, 15.508], [-7.735, -11.909, 15.594], [-3.888, -10.598, 15.593], [-6.884, -14.667, 15.502], [-2.993, -13.201, 15.522], [-8.229, -10.544, 17.631], [-4.322, -9.162, 17.623], [-7.306, -13.348, 17.623], [-3.398, -11.967, 17.63], [-9.177, -7.725, 17.603], [-2.451, -14.785, 17.603], [-6.758, -8.452, 17.599], [-8.72, -15.478, 17.613], [-5.813, -11.256, 17.644], [-10.635, -9.85, 17.622], [-4.87, -14.06, 17.598], [-9.71, -12.661, 17.622], [-6.298, -9.848, 19.704], [-11.141, -8.441, 19.704], [-5.329, -12.663, 19.704], [-10.172, -11.256, 19.704], [-4.36, -15.478, 19.704], [-9.204, -14.07, 19.704], [-8.719, -9.144, 19.704], [-4.845, -7.737, 19.704], [-7.751, -11.959, 19.704], [-3.876, -10.552, 19.704], [-6.782, -14.774, 19.704], [-2.907, -13.367, 19.704], [-8.235, -10.552, 21.786], [-4.36, -9.144, 21.786], [-7.266, -13.367, 21.786], [-3.392, -11.959, 21.786], [-9.204, -7.737, 21.786], [-2.423, -14.774, 21.786], [-6.782, -8.441, 21.786], [-8.719, -15.478, 21.786], [-5.813, -11.256, 21.786], [-10.657, -9.848, 21.786], [-4.845, -14.07, 21.786], [-9.688, -12.663, 21.786]]}, "notes_on_the_results": {"warnings": ["The ceramic's top, from which the height is taken, is at its highest C, and 0.32 Å above the bare face's. Of the atoms in its outer 1 Å, 8 of 9 C have risen by 0.12 to 0.32 Å. The rest have kept their heights within 0.1 Å."]}, "run_times": ["search of a film's placings with PET-MAD (120 atoms): 129 s on 16 vCPUs (AMD EPYC).", "r²SCAN+rVV10 relaxation of a slab in our DFT code (120 atoms): 502 s on 60 vCPUs (AMD EPYC).", "r²SCAN+rVV10 relaxation of a slab in our DFT code, 5 runs (48 to 72 atoms): 53 to 457 s each on 16 vCPUs (AMD EPYC, Intel Xeon)."]}